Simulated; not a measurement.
{"formula": "BaYAuTeSe2", "space_group": "Cmcm", "property": "orbital make-up of the electronic states", "method": {"name": "r²SCAN+rVV10, with Löwdin's projections of the states", "program": "our DFT code", "known_error": "In our tests on 61 crystals, our DFT code and VASP agreed within 0.05 eV on a centre and 1 point on a share nine times in ten, but another choice of orbitals often changes a share by 10 to 60% of itself, and typically moves a centre by 0.1 eV, or by 0.3 for an early metal's d and 0.7 for a metal's p."}, "notes": ["Our DFT code projects the states on free atoms' orbitals, made orthogonal by Löwdin's method, and our own script averages over energy, so counts and shares are approximate.", "A shell's centre is the mean energy of the middle 80% of its filled states, over all its element's atoms, and its marks are the means around their 10% and 90% points. Its count includes its share of the bonds, so a formally empty shell has one too.", "Energies are from the valence-band top, and states are counted down to −12 eV, or −17 for Ba 5p, Y 4d, Te 5s, Te 5p and Se 4p. A shell may have gaps between its marks, so its centre is a mean and needn't be a level. Weight in a distant band can pull a mark far out, and the centre too.", "The shares of the highest filled and the lowest empty state are means over any states that are degenerate with them. Those within 0.3 eV can differ, since a flatter band nearby can outweigh that state.", "The rest of the states lies in shells that aren't named, such as most elements' outer s, or in no orbital, as between the atoms. Most metals' empty p shells aren't projected on, so their neighbours' counts and shares take in part of that weight.", "The empty d shell of Ba is projected on for the shares, and not for the counts.", "The d shells of Ba and Y are wide enough to take in part of the neighbours' states, so their weight in the filled states can be too high.", "These states are calculated without spin–orbit coupling, which would split Au 5d, Ba 5p, Se 4p and Te 5p.", "The remaining notes are on the crystal's structure and ground state.", "Without spin–orbit coupling, a narrow gap in r²SCAN+rVV10 of a compound of Sb, Te, Hg or Tl can be too wide as well as too narrow."], "values": {"filled_shells": {"Ba 5p": {"electrons_per_atom": 6.0, "centre_eV": -13.57, "lower_mark_eV": -14.0, "upper_mark_eV": -12.6}, "Y 4d": {"electrons_per_atom": 1.9, "centre_eV": null, "lower_mark_eV": null, "upper_mark_eV": -1.4}, "Au 5d": {"electrons_per_atom": 9.7, "centre_eV": -4.25, "lower_mark_eV": -5.1, "upper_mark_eV": -1.7}, "Te 5s": {"electrons_per_atom": 1.8, "centre_eV": -11.33, "lower_mark_eV": -11.9, "upper_mark_eV": -8.5}, "Te 5p": {"electrons_per_atom": 4.8, "centre_eV": -2.76, "lower_mark_eV": -5.2, "upper_mark_eV": -0.8}, "Se 4p": {"electrons_per_atom": 4.9, "centre_eV": -2.77, "lower_mark_eV": -4.9, "upper_mark_eV": -1.2}}, "shares_within_0.3_eV_of_the_valence_band_top_percent": {"Te 5p": 50, "Se 4p": 23, "Au 5d": 17, "Ba 5d": 5, "Y 4d": 2, "the rest": 3}, "shares_within_0.3_eV_of_the_conduction_band_bottom_percent": {"Y 4d": 49, "Ba 5d": 35, "Se 4p": 4, "Au 5d": 3, "Te 5p": 1, "the rest": 7}, "shares_of_the_highest_filled_state_percent": {"Te 5p": 52, "Se 4p": 26, "Au 5d": 14, "Ba 5d": 6, "the rest": 1}, "shares_of_the_lowest_empty_state_percent": {"Y 4d": 47, "Ba 5d": 39, "Au 5d": 3, "Se 4p": 2, "Te 5s": 1, "the rest": 8}}, "structure": {"cell": {"a": 4.258, "b": 14.599, "c": 11.135}, "sites": [["Ba", "4c", 0, 0.2262, 0.25], ["Y", "4a", 0, 0, 0], ["Au", "4c", 0, 0.5312, 0.25], ["Te", "4c", 0, 0.91, 0.25], ["Se", "8f", 0, 0.3692, 0.5547]], "relaxed_in": "r²SCAN+rVV10", "starting_structure": "a calculated one from the Open Quantum Materials Database"}, "ground_state": {"method": "r²SCAN+rVV10", "program": "our DFT code", "energy_above_hull_meV_per_atom": 96, "magnetic_order": "none"}, "notes_on_the_results": {"notes": ["Part of Y 4d lies far down, among the s bands, which pull its lower mark down to −10.6 eV, and can pull its centre too, which comes out at −3.43 eV, so neither is given as a value.", "The highest energy at which Ba 5p holds most of the states is −13.35 eV, and the next band begins 0.10 eV above that."]}, "run_times": {"this_property": ["Our DFT code, r²SCAN+rVV10 single point with density of states, 2 runs (12 atoms, 108 k-points, 980-point k-mesh for the density of states): 42 to 43 s each on 16 vCPUs (AMD EPYC).", "Of these, the runs added for the analysis of the shells (methods run: r²SCAN+rVV10) used 11 vCPU-minutes.", "Of these, the runs added for the analysis of the band edges (methods run: r²SCAN+rVV10) used 11 vCPU-minutes.", "A calculation may also rest on runs that weren't added for it."]}}